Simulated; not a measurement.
{"formula": "HfB2O5", "space_group": "P2_1/c", "property": "relaxed structure and ground state", "method": {"name": "HSEsol", "program": "dft", "in_general": "The crystal is relaxed with density functional theory in a plane-wave PAW code, using HSEsol, a hybrid of PBEsol with a quarter of exact exchange at short range, with spin. DFT starts from a learned potential's guess (PET-MAD or PET-OMat) where that lies near the starting structure, and from the starting structure too where the guess goes far. A few collinear magnetic orders are tried wherever a moment survives, and the relaxation keeps the starting symmetry unless such an order lowers it. All this is at 0 K, for perfectly ordered crystals, without zero-point energy, spin–orbit coupling, a Hubbard U or long-range dispersion forces. Here r²SCAN relaxes each crystal first and searches its magnetic orders. HSEsol then relaxes it again on a coarser k-mesh, and its energy is corrected to the usual mesh by the change that r²SCAN shows between the two. In HSE06, where we tested it, that leaves an error of about 2 meV per atom in an insulator, and up to 20 in a metal. Where both functionals give a crystal no moments and a gap of over 0.15 eV, and r²SCAN shows that the coarser mesh displaces its structure, that is corrected in the same way.", "caveats": ["HSEsol keeps HSE06's screening length, which HSE06's authors chose partly by its agreement with 13 solids' measured band gaps, and this crystal may have been among them."]}, "values": {"volume_Å3_per_atom": 8.31, "density_g_per_cm3": 7.0, "formation_energy_eV_per_atom": -3.042, "band_gap_eV": 6.25, "least_direct_gap_eV": 6.4, "magnetic_order": "none"}, "structure": {"cell": {"a": 4.355, "b": 6.855, "c": 8.909, "beta": 90.7}, "sites": [["Hf", "4e", 0.001, 0.1124, 0.1709], ["B", "4e", 0.464, 0.0874, 0.6667], ["B", "4e", 0.4729, 0.7289, 0.5765], ["O", "4e", 0.2126, 0.5912, 0.8204], ["O", "4e", 0.2312, 0.5967, 0.5322], ["O", "4e", 0.3047, 0.1549, 0.8081], ["O", "4e", 0.3302, 0.6047, 0.1504], ["O", "4e", 0.3469, 0.2221, 0.5548]], "relaxed_in": "HSEsol", "starting_structure": "a calculated one from the Materials Project", "before_relaxation": {"space_group": "P2_1/c", "cell": {"a": 4.373, "b": 6.889, "c": 8.959, "beta": 90.62}, "sites": [["Hf", "4e", 0.0008, 0.1119, 0.1705], ["B", "4e", 0.464, 0.0869, 0.6668], ["B", "4e", 0.4731, 0.7287, 0.5762], ["O", "4e", 0.2123, 0.5904, 0.8201], ["O", "4e", 0.2306, 0.5965, 0.5317], ["O", "4e", 0.3034, 0.155, 0.8086], ["O", "4e", 0.329, 0.6052, 0.1508], ["O", "4e", 0.3464, 0.2224, 0.5553]]}}, "notes_on_the_results": {"notes": ["Relaxed HfB₂O₅: space group P2_1/c, 32 atoms in the primitive cell, 8.31 Å³ per atom, 7.00 g/cm³", "Neighbours: Hf has 8 O at 2.07 to 2.40 Å [2 more O at 3.22 to 3.30 Å]. B1 and B2 have 4 O at 1.41 to 1.52 Å. O1 and O2 have 1 B at 1.41 to 1.44 Å and 2 Hf at 2.07 to 2.24 Å. O3 has 2 B at 1.49 and 1.52 Å (112° apart) and 2 Hf at 2.27 and 2.40 Å. O4 and O5 have 2 B at 1.45 to 1.46 Å (121 to 126° apart) and 1 Hf at 2.16 Å. The shortest Hf–Hf distance is 3.41 Å.", "Formation energy: −3.042 eV per atom, from hcp Hf (space group P6_3/mmc), α-rhombohedral B (space group R-3m) and O₂ molecules.", "Magnetism: no moments.", "r²SCAN had relaxed the crystal to 8.49 Å³ per atom.", "Band gap (HSEsol): 6.25 eV, indirect, from the zone-boundary point k = (0.5, 0, 0) to Γ. The least direct gap is 6.40 eV, at Γ. On this structure r²SCAN's gap is 5.09 eV, and its least direct gap is 5.23 eV. Here k is in the reciprocal axes of the conventional cell."]}, "run_times": {"this_calculation": ["The learned potential PET-MAD, first guess at the structure, which DFT may not use (32 atoms): 17 s on 4 vCPUs (Intel Xeon).", "r²SCAN single point, 3 runs (32 atoms): from 6 s (36 k-points, spin-polarised) to 17 s (144 k-points) on 16 vCPUs, summing to 32 s.", "r²SCAN single point (32 atoms, 18 k-points): 8 s on 4 vCPUs (AMD EPYC).", "r²SCAN relaxation (32 atoms, 36 k-points, 5 steps): 6 s on 16 vCPUs (AMD EPYC).", "HSEsol relaxation (32 atoms, 18 k-points, 7 steps): 11 min on 16 vCPUs (Intel Xeon).", "r²SCAN single point with band energies, 3 runs (32 atoms, 32 k-points): from 6 s (bands at 36 k-points) to 37 s (bands at 93 k-points) on 16 vCPUs (AMD EPYC), summing to 55 s.", "HSEsol single point with band energies (32 atoms, 24 k-points, bands at 3 k-points): 71 s on 16 vCPUs (AMD EPYC).", "Together these used 3.7 vCPU-hours."]}}